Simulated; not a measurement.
{"formula": "BaPdIn2", "space_group": "Cmcm", "property": "Bader charges", "method": {"name": "r²SCAN, with Bader's analysis of the density", "program": "our DFT code", "known_error": "In our tests on over 100 crystals, our DFT code's and VASP's mean charges of an element differed by 0.01 e in the median, and by about 0.3 e at most, in perchlorates, where our DFT code's match a calculation with all the electrons."}, "notes": ["A Bader charge is not an oxidation state: in a salt it's usually smaller, and in an alloy it also counts how the atoms share the space.", "Our own script averages the atoms' charges, and gives any maximum of the density on a bond between two like atoms of a non-metal or metalloid to those atoms.", "Electrons between the atoms, as in an electride, count as an atom's unless the density has a maximum there."], "structure": {"cell": {"a": 4.571, "b": 11.886, "c": 8.051}, "sites": [["Ba", "4c", 0, 0.0471, 0.25], ["Pd", "4c", 0, 0.7756, 0.25], ["In", "8f", 0, 0.3315, 0.0575]], "relaxed_in": "r²SCAN", "starting_structure": "a calculated one from the Materials Project"}, "values": {"mean_charges_e": {"Ba": 1.22, "Pd": -0.98, "In": -0.12}, "mean_basin_volumes_Å3": {"Ba": 28.6, "Pd": 24.5, "In": 28.1}}, "ground_state": {"method": "r²SCAN", "program": "our DFT code", "energy_above_hull_meV_per_atom": 0, "magnetic_order": "none"}, "run_times": {"this_property": ["Our DFT code, r²SCAN single point with Bader charges (8 atoms, 480 k-points): 39 s on 4 vCPUs (AMD EPYC)."]}}